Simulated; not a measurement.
{"material": "amorphous Si₇₃N₂₇ at 2.443 g/cm³", "nominal_atomic_percent": {"N": 27.0, "Si": 73.0}, "how_its_cells_were_made": "Learned potentials (NEPs) cooled 6 melts of about 100 atoms (starting temperature 3000 to 3400 K) at 5.4 to 21 K/ps, at the stated density. Of several coolings of each, the amorphous one of lowest energy was annealed by the learned potential PET-MAD. The amorphous ones were 6 from NEP89. VASP, in r²SCAN+rVV10 without spin, then relaxed each glass's atoms at 0 K. Springs hindered gas molecules from forming while it was hot. The density is an input. So fast a quench leaves far more dangling bonds than a real film has, and the composition may really crystallise or unmix.", "cell": "Number 6 of 6. One cell's values scatter about the glass's.", "atoms_in_the_cell": {"N": 28, "Si": 75}, "structure": {"method": "A learned potential's quench, last relaxed in r²SCAN+rVV10 by our DFT code.", "cubic_cell_side_angstrom": 11.931, "positions_angstrom": {"N": [[6.54, 2.88, 2.25], [1.95, 4.47, 2.7], [9.18, 7.47, 9.13], [1.57, 5.39, 9.22], [11.38, 4.77, 4.41], [9.07, 11.17, 11.17], [9.0, 0.52, 1.81], [0.7, 5.37, 0.26], [8.79, 7.37, 0.03], [7.17, 2.6, 7.3], [6.77, 6.44, 10.4], [4.76, 10.84, 9.47], [10.27, 6.1, 6.88], [4.57, 3.56, 7.06], [1.63, 7.7, 10.62], [5.62, 2.13, 4.89], [0.11, 4.01, 7.05], [8.31, 1.73, 4.33], [7.24, 9.29, 10.14], [7.29, 0.05, 9.0], [8.07, 5.04, 8.3], [10.72, 5.03, 9.43], [9.41, 3.58, 6.16], [9.25, 0.84, 7.08], [4.61, 8.18, 10.39], [9.49, 10.23, 8.56], [5.39, 1.87, 10.03], [5.15, 0.76, 7.37]], "Si": [[5.31, 6.87, 11.3], [4.72, 6.12, 4.44], [10.34, 1.53, 1.28], [3.46, 0.98, 0.95], [3.21, 5.72, 2.46], [1.05, 2.79, 6.2], [5.57, 0.39, 9.02], [9.63, 10.24, 4.11], [11.83, 0.38, 9.39], [4.92, 10.12, 0.77], [6.93, 5.01, 4.79], [1.28, 10.74, 10.42], [10.34, 11.51, 7.65], [0.89, 3.8, 3.96], [4.63, 4.53, 8.52], [2.26, 2.5, 11.56], [6.05, 11.44, 2.54], [4.69, 10.48, 4.27], [3.1, 10.33, 8.96], [2.6, 10.73, 0.43], [2.45, 1.01, 3.03], [11.31, 10.83, 5.66], [1.75, 5.96, 10.91], [10.37, 8.7, 8.65], [0.14, 8.69, 10.52], [6.91, 2.8, 3.95], [11.81, 6.42, 1.43], [8.23, 10.67, 9.72], [9.1, 10.91, 0.93], [8.84, 2.35, 10.19], [5.54, 9.66, 10.49], [9.73, 3.8, 1.16], [7.45, 9.6, 1.92], [10.81, 9.74, 1.99], [7.99, 8.58, 3.99], [6.77, 4.89, 9.5], [6.71, 2.75, 10.96], [7.9, 4.12, 6.83], [5.58, 8.28, 3.96], [8.0, 7.68, 10.38], [5.64, 2.25, 6.66], [3.88, 1.87, 4.66], [4.12, 3.1, 10.29], [9.55, 5.9, 8.49], [1.47, 9.81, 5.69], [0.4, 2.5, 10.14], [1.21, 3.93, 1.19], [2.41, 10.73, 3.76], [10.77, 4.63, 6.05], [5.92, 1.55, 1.21], [10.94, 7.66, 6.44], [0.28, 4.36, 8.74], [10.46, 7.96, 0.42], [11.61, 1.16, 5.04], [3.06, 8.09, 9.58], [3.16, 3.62, 6.0], [10.44, 3.88, 10.77], [1.11, 7.5, 5.17], [2.94, 6.1, 8.31], [10.16, 0.64, 10.99], [1.53, 7.48, 2.72], [8.33, 0.25, 3.38], [8.47, 6.36, 3.48], [0.23, 1.84, 2.83], [4.1, 0.01, 6.17], [2.15, 11.41, 7.21], [2.83, 6.01, 5.95], [7.73, 6.45, 1.21], [8.12, 1.44, 8.23], [10.47, 5.24, 2.96], [7.35, 3.95, 1.03], [3.83, 5.17, 11.91], [5.8, 7.99, 1.52], [9.48, 1.88, 5.66], [1.29, 9.7, 2.04]]}}, "density": {"method": "It's an input.", "g_per_cm3": 2.44}, "pressure": {"method": "The static pressure at that density, in r²SCAN+rVV10 by our DFT code.", "known_error": "It was within 1.5 GPa of VASP's in 19 films. It depends on the quench, and isn't a prediction of a deposited film's stress.", "gpa": -2.6}, "thermal_conductivity": {"method": "Calculated by the harmonic theory of Allen and Feldman, in r²SCAN+rVV10 without spin, by our plane-wave PAW DFT code. That relaxed the cell's atoms again at its volume, to 0.003 eV/Å, and found its force constants by perturbation theory, at 500 eV and the k-point (¼, ¼, ¼). They were interpolated to 4×4×4 wavevectors. The long-ranged forces of the Born charges are left out in this cell, where the filled and empty levels at that k-point, which may be a defect's, lie within 0.5 eV, and the levels there are smeared by 0.05 eV. A mode's diffusivity sums its couplings to the others by the heat flux, and we gave that sum's delta function a Gaussian's standard deviation of 1.2 meV, which is four spacings of the lower half of the modes. The modes have Bose–Einstein statistics, and the structure is frozen at every temperature. Anharmonicity, the long free paths of sound waves, any electrons' heat and a film's interfaces are left out.", "known_error": "It failed its check, and can read far too low. For 17 films of silicon nitride, silicon and carbon at room temperature, it gave a median 0.7 of the measured value, and 0.4 to 1.0 for eight in ten. It told them apart no better than one constant does. Hydrogenated silicon came out at a third of the measured value, and a bulk diamond-like carbon at under a tenth. Three carbon films read 0.8 to 1.5 at room temperature, and 0.4 to 0.9 at 100 K.", "cautions": ["Some of these results are doubtful; see the notes after them."], "at_300_k_w_per_m_k": 0.806, "along_x_y_and_z_at_300_k_w_per_m_k": [0.827, 0.801, 0.789], "by_temperature_w_per_m_k": {"100 K": 0.423, "150 K": 0.593, "200 K": 0.698, "250 K": 0.763, "300 K": 0.806, "400 K": 0.855, "500 K": 0.881, "600 K": 0.896}, "notes_on_the_results": {"cautions": ["In this cell, halving or doubling the Gaussian changes the value at 100 K by 15%."]}}, "run_times": ["r²SCAN+rVV10 relaxation, perturbation theory and Allen–Feldman sums in our DFT code (103 atoms): 811 s on 16 vCPUs (AMD EPYC)."]}